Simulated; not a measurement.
{"formula": "Mg3Hf2ZrN6", "space_group": "C2/m", "property": "large polarons", "method": {"name": "r²SCAN, by Fröhlich's model and Feynman's solution of it, from the band masses, the Born charges and the vibrations at Γ", "program": "dft", "known_error": "In our tests on six simple semiconductors and halides, the electrons' coupling lay within 20% of the value that follows from measurements in five (listed by Devreese, arXiv:cond-mat/0004497) and was half of it in CuCl (whose measured phonon we took from memory), and holes, edges of d or f bands and compounds of Pb, Bi or Po weren't tested."}, "notes": ["Spin–orbit coupling is left out. Where an edge is made of the levels of Hf, other than s levels, it can change that carrier's mass severalfold, and the other values change with the mass.", "Masses are in electron masses, at the polar phonons' energy from each band edge, and α is the Fröhlich coupling. The model leaves out short-range forces, which can trap a carrier whatever its α.", "Here k is in the reciprocal vectors of the cell that is given.", "The remaining notes are on the crystal's structure and ground state.", "The gap in r²SCAN is typically 20 to 30% too narrow, by our tests."], "caution": "Some of these results are doubtful; see the notes after them.", "structure": {"cell": {"a": 5.529, "b": 9.576, "c": 5.443, "beta": 109.79}, "sites": [["Mg", "2a", 0, 0, 0], ["Mg", "4g", 0, 0.333, 0], ["Hf", "4h", 0, 0.1667, 0.5], ["Zr", "2d", 0, 0.5, 0.5], ["N", "4i", 0.2437, 0, 0.7377], ["N", "8j", 0.2468, 0.3322, 0.7372]], "relaxed_in": "r²SCAN", "starting_structure": "a calculated one from the Alexandria database"}, "values": {"electron_frohlich_coupling": null, "electron_polaron_binding_meV": null, "electron_polaron_mass_m_e": null, "hole_frohlich_coupling": null, "hole_polaron_binding_meV": null, "hole_polaron_mass_m_e": null, "mean_longitudinal_polar_phonon_meV": 79}, "ground_state": {"method": "r²SCAN", "program": "dft", "energy_above_hull_meV_per_atom": 13, "magnetic_order": "none"}, "notes_on_the_results": {"notes": ["ε∞ is 7.35 and ε₀ is 45.3, and 1/ε∞ − 1/ε₀, as a mean over directions, is 0.114. The longitudinal polar modes that screen most lie at about 83 meV.", "Electrons, at the zone-boundary point k = (0.5, 0.5, −0.5): the conductivity mass is 0.37, and α uses ⟨√m⟩² = 0.42. Summed over the polar modes, α is 0.98, and with a mean phonon of 79 meV the length √(ħ/2mω) is 10.7 Å. The polaron is bound by 78.3 meV, and its mass is 0.46. With the band's anisotropy, the coupling is taken to add to the polaron's mass as α = 1.13 would in a round band. By direction and band, the masses run from about 0.26 to 1.4 or more, so one mass stands for them only roughly. None of these numbers for the electrons counts as a value, since in r²SCAN another valley at the zone-boundary point k = (0, 1, 0), or a flat stretch of the band, lies within 0.05 eV of their edge, and the model leaves that out.", "Holes, at Γ: the conductivity mass is 0.15, and α uses ⟨√m⟩² = 0.85, over 2 bands. Summed over the polar modes, α is 1.39, and with a mean phonon of 79 meV the length √(ħ/2mω) is 7.5 Å. The polaron is bound by 111 meV, and its mass is 0.18. With the band's anisotropy, the coupling is taken to add to the polaron's mass as α = 0.87 would in a round band. By direction and band, the masses run from about 0.24 to 5.1 or more, so one mass stands for them only roughly. None of these numbers for the holes counts as a value, since in some directions their band turns back short of the energy at which its mass is fitted, which can make the conductivity mass several times too light, and since in r²SCAN another valley at a point near k = (0.18, 0.19, −0.06), or a flat stretch of the band, lies within 0.05 eV of their edge, and the model leaves that out."]}, "run_times": {"this_property": ["r²SCAN DFPT Γ-point phonons, permittivity and Born charges with their ground state (12 atoms, 5×5×5 k-mesh, further k-points of its own for the field's response): 33 s on 16 vCPUs (AMD EPYC).", "r²SCAN single point with band energies (12 atoms, 80 k-points, bands at 189 k-points): 10 s on 16 vCPUs (AMD EPYC).", "r²SCAN single point with band energies, 6 runs (12 atoms, 80 k-points): from 8 s (bands at 17 k-points) to 21 s (bands at 105 k-points) on 4 vCPUs (Intel Xeon), summing to 68 s.", "Together these used 16 vCPU-minutes."]}}